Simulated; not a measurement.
{"formula": "Ce(PO4)Cl", "space_group": "C2/m", "property": "orbital make-up of the electronic states", "method": {"name": "r²SCAN, with Löwdin's projections of the states", "program": "our DFT code", "known_error": "In our tests on 61 crystals, our DFT code and VASP agreed within 0.05 eV on a centre and 1 point on a share nine times in ten, but another choice of orbitals often changes a share by 10 to 60% of itself, and typically moves a centre by 0.1 eV, or by 0.3 for an early metal's d and 0.7 for a metal's p."}, "notes": ["Our DFT code projects the states on free atoms' orbitals, made orthogonal by Löwdin's method, and our own script averages over energy, so counts and shares are approximate.", "A shell's centre is the mean energy of the middle 80% of its filled states, over all its element's atoms, and its marks are the means around their 10% and 90% points. Its count includes its share of the bonds, so a formally empty shell has one too.", "What a shell has below the lowest energy that is counted, as in the 2s bands of N, O and F, is left out, so its count can be short.", "Energies are from the valence-band top, and states are counted down to −12 eV. A shell may have gaps between its marks, so its centre is a mean and needn't be a level. Weight in a distant band can pull a mark far out, and the centre too.", "The shares of the highest filled and the lowest empty state are means over any states that are degenerate with them. Those within 0.3 eV can differ, since a flatter band nearby can outweigh that state.", "The rest of the states lies in shells that aren't named, such as most elements' outer s, or in no orbital, as between the atoms. Most metals' empty p shells aren't projected on, so their neighbours' counts and shares take in part of that weight.", "The d shell of Ce is wide enough to take in part of the neighbours' states, so its weight in the filled states can be too high.", "These states are calculated without spin–orbit coupling, which would split Ce 4f.", "The remaining notes are on the crystal's structure and ground state.", "The gap in r²SCAN is typically 20 to 30% too narrow, by our tests."], "values": {"filled_shells": {"Ce 5d": {"electrons_per_atom": 1.4, "centre_eV": -3.64, "lower_mark_eV": -6.6, "upper_mark_eV": -1.3}, "Ce 4f": {"electrons_per_atom": 0.9, "centre_eV": -1.65, "lower_mark_eV": -4.4, "upper_mark_eV": -0.4}, "P 3p": {"electrons_per_atom": 1.0, "centre_eV": -5.3, "lower_mark_eV": -5.9, "upper_mark_eV": -3.1}, "O 2p": {"electrons_per_atom": 4.8, "centre_eV": -2.98, "lower_mark_eV": -6.0, "upper_mark_eV": -0.9}, "Cl 3p": {"electrons_per_atom": 5.3, "centre_eV": -1.13, "lower_mark_eV": -2.7, "upper_mark_eV": -0.3}}, "shares_within_0.3_eV_of_the_valence_band_top_percent": {"Cl 3p": 66, "O 2p": 23, "Ce 4f": 7, "Ce 5d": 2, "the rest": 1}, "shares_within_0.3_eV_of_the_conduction_band_bottom_percent": {"Ce 4f": 95, "O 2p": 3, "Cl 3p": 1, "the rest": 1}, "shares_of_the_highest_filled_state_percent": {"Cl 3p": 82, "Ce 4f": 12, "O 2p": 2, "Ce 5d": 2, "the rest": 1}, "shares_of_the_lowest_empty_state_percent": {"Ce 4f": 98, "O 2p": 1, "the rest": 1}}, "structure": {"cell": {"a": 9.777, "b": 6.92, "c": 6.492, "beta": 104.53}, "sites": [["Ce", "4i", 0.2393, 0, 0.1483], ["P", "4i", 0.3641, 0, 0.7347], ["O", "4i", 0.2868, 0, 0.4998], ["O", "4i", 0.477, 0, 0.2358], ["O", "8j", 0.1844, 0.3254, 0.1493], ["Cl", "4i", 0.0216, 0, 0.7643]], "relaxed_in": "r²SCAN", "starting_structure": "a calculated one from the Alexandria database"}, "ground_state": {"method": "r²SCAN", "program": "our DFT code", "energy_above_hull_meV_per_atom": 0, "magnetic_order": "none"}, "run_times": {"this_property": ["Our DFT code, r²SCAN single point with density of states (14 atoms, 100 k-points, 900-point k-mesh for the density of states): 66 s on 16 vCPUs (Intel Xeon)."]}}